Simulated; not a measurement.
{"formula": "Ag2TeI4", "space_group": "I4/m", "property": "refractive index and optical absorption", "method": {"name": "r²SCAN+rVV10 by independent particles, moved to HSE06's gap, without excitons, local fields, phonons or spin–orbit coupling", "program": "dft", "known_error": "In our tests on 54 crystals with direct gaps over 1.2 eV, it missed the refractive index measured below the gap by 3% on average, while Abbe numbers were about a quarter too high, and absorption near the edge was often only half the measured."}, "notes": ["Local fields, which are strong in a molecule or a molecular ion, would lower the index most along its bonds, and can halve the birefringence. If p, d or f levels of Te and I form a band edge, spin–orbit coupling mixes them, which can brighten a weak or forbidden transition, though not one that parity forbids.", "The onsets share the error of HSE06's gap. In our tests on 80 compounds of Cu or Ag, HSE06 missed the measured gap by 0.35 eV on average, and was usually too narrow.", "Coordinates of k are in the reciprocal axes of the conventional cell.", "The remaining notes are on the crystal's structure and ground state.", "r²SCAN+rVV10 puts Cu's and Ag's filled d levels too high, so such a compound's gap is typically 1 to 2 eV too narrow, and can close."], "caution": "Some of these results are doubtful; see the notes after them.", "structure": {"cell": {"a": 8.018, "c": 7.623}, "sites": [["Ag", "4d", 0, 0.5, 0.25], ["Te", "2a", 0, 0, 0], ["I", "8h", 0.1932, 0.3191, 0]], "relaxed_in": "r²SCAN+rVV10", "starting_structure": "a calculated one from the Alexandria database"}, "values": {"refractive_index_at_long_wavelengths": 2.61, "electronic_permittivity": 6.82, "refractive_index_at_589_nm": 2.97, "refractive_index_at_589_nm_by_polarisation": {"across c": 3.25, "along c": 2.29}, "birefringence_at_long_wavelengths": 0.633, "birefringence_at_589_nm": 0.96, "abbe_number": null, "onset_of_direct_absorption_at_1_per_μm_eV": 2.59, "onset_above_band_gap_eV": 0.28, "onset_of_direct_absorption_at_10_per_μm_eV": 2.78, "direct_absorption_at_589_nm_per_μm": 0, "efficiency_of_an_ideal_solar_cell_0.5_μm_thick_by_direct_absorption_percent": 10.3}, "ground_state": {"method": "r²SCAN+rVV10", "program": "dft", "energy_above_hull_meV_per_atom": 22, "magnetic_order": "none"}, "notes_on_the_results": {"notes": ["Every transition is moved up by 0.61 eV, which makes the least direct gap 2.37 eV, as in HSE06. The band gap in HSE06 is 2.31 eV, and without phonons nothing is absorbed between the two.", "The transition across r²SCAN+rVV10's least direct gap, at a point near k = (0.52, 0.11, 0), is forbidden or nearly so: its Kane energy 2|p|²/m is under 0.01 eV. The first transition at that point whose mean Kane energy is 1 eV or more lies 0.65 eV higher.", "The polarisations' onsets lie close together: their spread, from where one reaches 1 per μm to where all do, is 0.04 eV.", "Up to 9 eV, the mean ε₂, smoothed by 0.1 eV, has peaks of 12 at 3.3 eV, 5.9 at 5.6 eV and 5.9 at 7.6 eV.", "The mean index rises by 0.4906 from 656 to 486 nm, for an Abbe number of 4.0, which doesn't count, since the crystal absorbs at or near those wavelengths.", "Sunlight (AM1.5G) offers 8.8 mA/cm² above the band gap of 2.31 eV, of which a film 500 nm thick on a mirror, with no reflection at its front, absorbs 5.6 by direct transitions. With only the radiative loss of a perfect absorber with that gap, a film's efficiency would be 10.3%.", "Spin–orbit coupling, which is left out, narrows the least direct gap by 0.07 eV, and may move the onsets by as much."]}, "run_times": {"this_property": ["HSE06 single point with band energies (7 atoms, 32 k-points, bands at 1 k-point): 8 s on 16 vCPUs (AMD EPYC).", "r²SCAN+rVV10 single point with independent-particle optics (7 atoms, 4×4×4 k-mesh, 104 bands, k·p interpolation between the k-points): 50 s on 4 vCPUs (Intel Xeon).", "r²SCAN+rVV10 single point with independent-particle optics (7 atoms, 4×4×4 k-mesh, 1 k-point for the optics, 15 empty bands): 12 s on 4 vCPUs (AMD EPYC).", "Together these used 6.3 vCPU-minutes."]}}